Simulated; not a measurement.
{"formula": "La5CuBi3", "space_group": "P6_3/mcm", "property": "a calculation that gave no result", "of": {"calculation": "magnetocrystalline anisotropy", "settings": {"functional": "r2SCAN", "self-consistent": false}}, "method": {"name": "magnetocrystalline anisotropy, for the crystal as relaxed in r²SCAN+rVV10", "program": "dft"}, "caution": "The crystal's structure or ground state is in some doubt; see the notes after the results.", "structure": {"cell": {"a": 9.789, "c": 6.744}, "sites": [["La", "4d", "1/3", "2/3", 0], ["La", "6g", 0.2552, 0, 0.25], ["Cu", "2b", 0, 0, 0], ["Bi", "6g", 0.6157, 0, 0.25]], "relaxed_in": "r²SCAN+rVV10", "starting_structure": "a calculated one from the Materials Project"}, "ground_state": {"method": "r²SCAN+rVV10", "program": "dft", "energy_above_hull_meV_per_atom": 29, "magnetic_order": "ferromagnetic"}, "notes_on_the_results": {"notes": ["The anisotropy is not settled, since the spins' response to spin–orbit coupling could not be solved.", "The remaining notes are on the crystal's structure and ground state.", "DFT often gives a metal weak moments that the real one lacks, so this one's may not be real."]}, "run_times": {"this_calculation": ["r²SCAN single point with force-theorem magnetic anisotropy, stopped by an error (18 atoms, 96 k-points, spin-polarised): 4.5 min on 16 vCPUs (AMD EPYC)."]}}